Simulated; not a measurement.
{"material": "amorphous SiO₂/largely crystalline HfO₂ with an oxide layer of C, at 3.6×10¹⁴ cations/cm²", "family": "thinner and thicker dipole layers between amorphous silica and largely crystalline hafnia", "design": {"dopant": "C", "codopant": null, "share": 50, "cations": 4}, "added_cations_1e14_per_cm2": {"C": 3.63}, "method": "Learned potentials made this structure. NEP89 quenched the two films, and PET-MAD relaxed them, and then, with every mass set to 25 u, melted the middle of the stack at 5000 K, held it at 3200 K for 4.5 ps, cooled it to 1400 K in 9 ps and then to 100 K, and relaxed it. r²SCAN at 500 eV (PAW, Γ point, dipole correction) then relaxed it for up to 12 steps, towards 0.12 eV/Å. Atoms tagged 0 stayed where the potentials put them, and those tagged 2 moved as one body. The undoped stacks' and crystalline oxides' values were calculated beforehand in the DFT code, with the same PAW files. A threshold shift is the vacuum step of a blank, which is the same stack with a layer of HfO₂, less this stack's. In trials with C alone, at eight cations a cell, no chain of bonds joined the silica to the hafnia in 12 of 16 cells. The shift of such a cell is that of two separate faces with the oxide between them, and not of a bonded gate stack. About half of the carbon was free CO₂. The blank's layer has as many cations as this one. What HSE06 adds to the blank is taken from a blank with eight. No cell was tested for whether bonds still join the silica to the hafnia.", "check_against_measurements": "At this dose the method failed its check. With La, Al and Y, mean shifts from the blank were 0.165 V off, where predicting no shift gives 0.166, though the three came out in the measured order. From the stack with no layer, which wasn't the check's zero, they were 0.05 V off. The measured values were interpolated or scaled from other doses, and the other elements and quantities are unchecked at this one. No measured shift was compared for C.", "limits": "There is no silicon channel, gate metal or fixed charge, and the layer was put at the interface by hand. The potentials have no explicit long-range electrostatics. PET-MAD's energies favour large dipoles more than r²SCAN's do, so it probably exaggerates differences between layers. The slab's free faces can set its gap. The melt's height is fixed by an assumed volume for each oxide, which the added thickness mostly repeats.", "note": "This is one small glass. Its step scatters from glass to glass by 0.6 to 1.2 V, depending on the layer, so only the mean of many is a prediction. A state's shares are as the DFT code divides it among the atoms, and another division would give other shares.", "zero_of_the_shifts": "The blank only adds HfO₂ to HfO₂, which should shift nothing, yet its vacuum step lies 0.21 ± 0.05 V from that of the stack with no layer, for an unknown cause. So the zero of these shifts is unsure by about that much, and those from the blank were mostly more negative than the measured ones.", "r2SCAN": {"vacuum_step_hafnia_less_silica_eV": -2.543, "slab_gap_eV": 3.581, "highest_filled_state_shares": {"O": 0.94, "Si": 0.0, "Hf": 0.02, "C": 0.04}, "lowest_empty_state_shares": {"O": 0.42, "Si": 0.0, "Hf": 0.58, "C": 0.0}, "threshold_shift_V": 2.03, "largest_force_left_eV_per_angstrom": 0.401, "dopants": {"C": {"effective_coordination_number": 2.37, "oxygen_bond_angstrom": 1.218, "share_of_its_oxygens_on_Si": 0.0, "share_of_its_oxygens_on_Hf": 0.6}}, "Si_O_Si_bridges": 47, "oxygens_on_one_Si": 2, "O_O_bonds": 0}, "structure_from_the_learned_potentials": {"cell_angstrom": [10.5, 10.5, 29.0], "elements": "O O O Si O O Si O O Si Si Si O O Si Si O Si O Si O Si Si Si O O Si O Si O O O Si Si O O Si O O Si O O Si O O O O O O O O O O Si O Si Si O O Si O O O O O O O O Si O O O O Hf Hf O O O O O O O O Hf Hf O O Hf O O O Hf O O O O Hf Hf O O O O Hf O Hf O O O Hf O Hf Hf O O O O O Hf Hf Hf O O O Hf Hf O O Hf O Hf O O O Hf O Hf O O O O Hf O Hf O C O O C O O O C O O O C", "tags": "011011110011110001000010000011011101011110111101000011001110011110001010212112212221211212111111112222111222212212111221122122111222221121122211111111111111", "positions_angstrom": [[9.99, 1.163, 5.616], [6.623, 1.353, 10.849], [4.219, 7.509, 14.205], [6.334, 0.602, 7.406], [10.123, 8.212, 9.577], [7.915, 5.302, 12.644], [8.336, 3.869, 12.058], [0.508, 9.414, 11.601], [8.33, 4.993, 8.109], [7.31, 4.896, 9.373], [0.064, 1.629, 9.45], [4.221, 8.499, 10.139], [8.339, 9.729, 10.916], [0.811, 2.567, 10.505], [10.016, 8.405, 7.997], [2.273, 7.023, 7.226], [2.165, 5.665, 6.328], [7.593, 6.654, 11.824], [5.89, 4.426, 8.692], [10.462, 2.546, 6.405], [2.137, 4.033, 8.398], [7.879, 7.685, 6.183], [3.764, 4.24, 11.929], [8.198, 4.75, 6.492], [9.816, 9.944, 7.496], [5.176, 10.099, 6.854], [4.969, 8.501, 7.076], [7.59, 0.715, 6.388], [6.056, 2.072, 12.161], [7.185, 6.273, 10.263], [8.616, 7.689, 7.62], [4.918, 3.135, 11.782], [0.861, 3.817, 11.505], [9.625, 8.739, 11.023], [2.608, 6.528, 8.751], [7.956, 3.86, 10.46], [9.007, 10.452, 6.171], [2.245, 3.753, 12.395], [3.594, 4.778, 10.417], [7.742, 0.497, 10.116], [2.711, 0.581, 11.432], [3.49, 7.952, 6.632], [4.752, 6.942, 12.783], [8.977, 7.525, 11.877], [9.033, 1.418, 9.878], [3.325, 9.704, 13.403], [8.546, 9.016, 5.419], [9.95, 3.749, 12.32], [6.987, 0.029, 8.771], [0.841, 7.789, 7.275], [8.214, 6.169, 5.649], [1.482, 3.083, 6.045], [4.156, 7.341, 11.288], [4.044, 0.006, 12.221], [6.249, 7.796, 6.338], [5.566, 3.624, 7.293], [2.315, 5.158, 9.546], [6.349, 7.32, 12.613], [0.95, 0.288, 9.445], [2.477, 4.132, 6.813], [10.492, 2.224, 7.988], [7.399, 2.757, 12.813], [4.871, 9.719, 11.026], [2.664, 8.952, 9.898], [4.402, 5.367, 12.868], [5.664, 2.043, 7.606], [4.088, 3.887, 6.665], [4.992, 8.235, 8.665], [1.72, 10.044, 10.65], [6.736, 4.058, 6.245], [1.017, 5.145, 10.544], [9.41, 3.754, 6.062], [3.646, 0.409, 21.567], [9.198, 0.345, 19.433], [2.233, 5.666, 22.052], [3.352, 4.137, 17.466], [1.26, 2.322, 15.978], [8.854, 2.167, 23.532], [8.856, 9.163, 23.533], [2.886, 7.969, 17.56], [1.118, 0.416, 21.767], [6.369, 3.917, 21.767], [0.796, 9.167, 23.579], [6.518, 5.408, 18.203], [10.15, 0.415, 23.159], [7.803, 0.339, 17.874], [10.381, 1.98, 19.84], [2.234, 9.166, 22.052], [10.213, 9.175, 19.669], [8.855, 5.667, 23.534], [5.413, 9.776, 16.389], [6.703, 2.112, 18.069], [10.297, 7.475, 17.898], [2.481, 0.384, 17.952], [8.147, 5.604, 19.752], [5.768, 1.532, 16.285], [3.656, 0.189, 19.482], [3.725, 4.146, 19.444], [8.897, 7.41, 21.574], [3.604, 9.164, 23.525], [8.898, 0.411, 21.576], [0.795, 2.167, 23.58], [6.437, 9.341, 18.247], [4.861, 8.901, 19.364], [1.16, 2.038, 18.254], [6.37, 0.418, 21.766], [3.644, 3.913, 21.569], [1.116, 3.916, 21.764], [4.897, 7.416, 23.154], [3.868, 3.925, 15.301], [7.486, 9.167, 22.06], [2.232, 2.167, 22.051], [7.686, 9.205, 19.894], [6.043, 2.166, 23.58], [5.586, 3.561, 18.966], [2.432, 5.67, 19.925], [0.261, 3.844, 18.25], [4.897, 0.415, 23.152], [10.15, 3.915, 23.158], [9.205, 3.738, 19.416], [2.708, 2.262, 19.758], [1.119, 7.415, 21.766], [6.37, 7.417, 21.768], [3.45, 7.393, 19.364], [4.897, 3.916, 23.153], [6.044, 5.666, 23.581], [4.942, 5.962, 19.309], [3.35, 9.009, 15.221], [7.216, 7.419, 18.025], [7.484, 2.167, 22.058], [3.602, 2.164, 23.522], [3.604, 5.667, 23.524], [0.797, 5.665, 23.578], [10.149, 7.415, 23.158], [7.83, 2.137, 19.85], [8.976, 7.568, 19.32], [3.646, 7.412, 21.567], [10.484, 0.461, 17.782], [2.363, 9.096, 19.937], [8.894, 3.914, 21.576], [7.485, 5.667, 22.06], [6.044, 9.168, 23.58], [1.091, 9.054, 17.722], [7.882, 3.822, 17.803], [5.027, 0.526, 16.061], [5.289, 5.012, 16.662], [1.486, 9.186, 15.772], [0.884, 1.821, 14.993], [5.431, 0.749, 18.836], [5.167, 0.953, 12.939], [7.918, 0.181, 14.309], [8.291, 9.69, 14.78], [0.497, 1.349, 14.023], [8.652, 8.704, 15.273], [3.894, 0.586, 15.542], [4.153, 4.333, 16.386]]}, "structure_after_r2SCAN": {"cell_angstrom": [10.5, 10.5, 29.0], "elements": "O O O Si O O Si O O Si Si Si O O Si Si O Si O Si O Si Si Si O O Si O Si O O O Si Si O O Si O O Si O O Si O O O O O O O O O O Si O Si Si O O Si O O O O O O O O Si O O O O Hf Hf O O O O O O O O Hf Hf O O Hf O O O Hf O O O O Hf Hf O O O O Hf O Hf O O O Hf O Hf Hf O O O O O Hf Hf Hf O O O Hf Hf O O Hf O Hf O O O Hf O Hf O O O O Hf O Hf O C O O C O O O C O O O C", "tags": "011011110011110001000010000011011101011110111101000011001110011110001010212112212221211212111111112222111222212212111221122122111222221121122211111111111111", "positions_angstrom": [[9.99, 1.163, 5.616], [6.71, 1.326, 10.858], [4.394, 7.266, 14.157], [6.334, 0.602, 7.406], [10.162, 8.199, 9.57], [7.996, 5.29, 12.631], [8.354, 3.841, 12.041], [0.531, 9.431, 11.593], [8.33, 4.993, 8.109], [7.31, 4.896, 9.373], [0.121, 1.604, 9.436], [4.259, 8.47, 10.131], [8.349, 9.66, 10.877], [0.868, 2.547, 10.494], [10.016, 8.405, 7.997], [2.273, 7.023, 7.226], [2.165, 5.665, 6.328], [7.696, 6.638, 11.799], [5.89, 4.426, 8.692], [10.462, 2.546, 6.405], [2.137, 4.033, 8.398], [7.879, 7.685, 6.183], [3.801, 4.155, 11.86], [8.198, 4.75, 6.492], [9.816, 9.944, 7.496], [5.176, 10.099, 6.854], [4.969, 8.501, 7.076], [7.59, 0.715, 6.388], [6.082, 2.039, 12.133], [7.247, 6.275, 10.254], [8.616, 7.689, 7.62], [4.878, 2.987, 11.664], [0.883, 3.792, 11.494], [9.671, 8.729, 11.01], [2.608, 6.528, 8.751], [7.947, 3.842, 10.454], [9.007, 10.452, 6.171], [2.275, 3.744, 12.385], [3.594, 4.754, 10.385], [7.79, 0.456, 10.097], [2.771, 0.534, 11.486], [3.49, 7.952, 6.632], [4.889, 6.82, 12.684], [9.073, 7.504, 11.887], [9.106, 1.353, 9.895], [3.521, 9.539, 13.352], [8.546, 9.016, 5.419], [9.968, 3.687, 12.297], [6.987, 0.029, 8.771], [0.841, 7.789, 7.275], [8.214, 6.169, 5.649], [1.482, 3.083, 6.045], [4.243, 7.283, 11.249], [4.141, -0.055, 12.193], [6.249, 7.796, 6.338], [5.566, 3.624, 7.293], [2.308, 5.156, 9.537], [6.451, 7.308, 12.572], [1.046, 0.286, 9.433], [2.477, 4.132, 6.813], [10.492, 2.224, 7.988], [7.382, 2.773, 12.817], [4.941, 9.694, 10.974], [2.695, 8.909, 9.952], [4.586, 5.238, 12.743], [5.664, 2.043, 7.606], [4.088, 3.887, 6.665], [4.992, 8.235, 8.665], [1.769, 10.034, 10.665], [6.736, 4.058, 6.245], [1.018, 5.133, 10.548], [9.41, 3.754, 6.062], [4.426, 0.007, 21.223], [9.905, 0.002, 19.103], [3.013, 5.264, 21.708], [4.112, 3.481, 17.137], [1.942, 1.876, 15.637], [9.634, 1.765, 23.188], [9.636, 8.761, 23.189], [3.511, 7.633, 17.227], [1.898, 0.014, 21.423], [7.149, 3.516, 21.423], [1.576, 8.765, 23.235], [7.257, 4.989, 17.796], [10.93, 0.014, 22.815], [8.526, -0.016, 17.532], [11.13, 1.627, 19.524], [3.014, 8.764, 21.708], [10.894, 8.799, 19.341], [9.635, 5.266, 23.19], [6.163, 9.438, 16.069], [7.427, 1.738, 17.71], [11.009, 6.976, 17.695], [3.176, -0.044, 17.65], [8.824, 5.19, 19.444], [6.509, 1.177, 15.941], [4.404, -0.204, 19.132], [4.505, 3.745, 19.1], [9.677, 7.008, 21.23], [4.384, 8.762, 23.181], [9.678, 0.01, 21.232], [1.576, 1.765, 23.236], [7.188, 8.945, 17.85], [5.576, 8.505, 18.928], [1.909, 1.666, 17.926], [7.15, 0.016, 21.422], [4.425, 3.511, 21.225], [1.897, 3.514, 21.42], [5.678, 7.014, 22.81], [4.557, 3.412, 14.935], [8.266, 8.765, 21.716], [3.012, 1.765, 21.707], [8.391, 8.835, 19.546], [6.824, 1.764, 23.236], [6.389, 3.21, 18.714], [3.201, 5.262, 19.583], [0.996, 3.458, 17.892], [5.677, 0.013, 22.808], [10.93, 3.514, 22.814], [9.948, 3.356, 19.064], [3.463, 1.858, 19.436], [1.899, 7.013, 21.422], [7.151, 7.016, 21.424], [4.171, 7.004, 18.986], [5.678, 3.514, 22.809], [6.824, 5.264, 23.237], [5.636, 5.58, 18.824], [3.692, 8.788, 15.14], [7.926, 7.005, 17.708], [8.264, 1.765, 21.714], [4.383, 1.762, 23.178], [4.384, 5.265, 23.18], [1.577, 5.263, 23.234], [10.93, 7.013, 22.814], [8.577, 1.751, 19.508], [9.643, 7.15, 19.02], [4.427, 7.01, 21.223], [11.187, 0.115, 17.512], [3.093, 8.693, 19.613], [9.675, 3.512, 21.232], [8.265, 5.265, 21.716], [6.824, 8.766, 23.236], [1.688, 8.658, 17.575], [8.633, 3.426, 17.449], [5.732, 0.169, 15.792], [6.02, 4.41, 16.321], [1.819, 8.869, 15.632], [1.387, 1.506, 14.668], [6.167, 0.384, 18.504], [5.258, 0.888, 12.925], [8.708, -0.293, 13.982], [8.829, 9.294, 14.684], [0.836, 1.17, 13.718], [8.936, 8.384, 15.405], [4.546, 0.266, 15.437], [4.876, 3.752, 16.033]]}, "run_times": ["melt and quench of 2 cells with the learned potential PET-MAD, 64 runs (156 atoms): 2,138 to 4,787 s each on 4 vCPUs (AMD EPYC, Intel Xeon).", "r²SCAN relaxation, 121 runs (156 atoms): 128 to 679 s each on 16 vCPUs (AMD EPYC, Intel Xeon).", "HSE06 single point, 3 runs (156 atoms): 426 to 552 s each on 16 vCPUs (AMD EPYC)."]}